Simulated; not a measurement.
{"film": "Ir", "face": "Ir(111)", "precursor": "IrCp(CO)2", "co_reactants": ["CH3CH2I", "H2"], "abbreviations": {"CpH": "cyclopentadiene, C5H6", "Cp": "cyclopentadienyl, C5H5"}, "about": "A calculated cycle of thermal atomic layer deposition (ALD), in growth on one face of the film itself, so it says nothing of nucleation on another material. Its values are calculated, and use a measurement only where they say so. The precursor and the process may never have been tried, and volatility wasn't calculated. * marks an adsorbed species, (g) a gas and (s) a solid. Formulas show which atoms are joined, and no multiple bonds.", "caveat": "In rev-vdW-DF2's tests of this slab with Cl, CO and an adatom, a finer k-mesh than the energies' moved an energy of adsorption by up to 0.02 eV (1.0%), a wider cell (where the site was the same) by 0.05 eV (2.3%), and more held layers by 0.06 eV (2.9%), where the percentages are of those energies' mean size.", "series": ["Thermal ALD on Ir(111) with CH3CH2I and then H2, in which the metal's precursor changes", "Thermal ALD on Ir(111) from IrCp(CO)2, in which the co-reactant changes", "Thermal ALD from IrCp(CO)2 and CH3CH2I and then H2, in which the film or its face changes"], "conditions": "IrCp(CO)2 at 10 Pa for 2 s, then CH3CH2I at 100 Pa for 10 s, then H2 at 100 Pa for 10 s, each followed by 5 s in vacuum.", "method": {"slab": "The slab was cut from the crystal at rev-vdW-DF2's lattice (a = 3.859 Å), and is 11.1 Å thick, with its lowest 67% of atoms held.", "dft": "Plane-wave PAW DFT in our DFT code. Each adsorbed fragment and each step was calculated alone on a slab about 11 to 14 Å wide. Learned potentials proposed poses and paths, and rev-vdW-DF2 gave the structures and the adsorbates' harmonic vibrations. r²SCAN+rVV10, optB88-vdW and RPBE are single points on those. optB88-vdW is close kin to rev-vdW-DF2, so their agreement shows little. RPBE has no dispersion, and can leave a molecule unbound on those structures, which acts as a false barrier to its landing, so its kinetics means little for bulky precursors.", "network": "The steps were listed by rule: the loss of each ligand, the scissions of small fragments, chosen transfers of H and of ligands, and the ways to volatile products. A step outside that list may be faster. A metal complex or silane that any of our cycles doses is taken only in the pose in which it lands, even where a step makes it on the face. Some have a form that is lower by 0.2 to about 2 eV, so such a step can be far too slow. A larger ligand breaks down only by the one or two routes that a rough search with the learned potential PET-MAD found easiest, and takes H in one order. That choice matters: for one Ru precursor, adding other cycles' carbon fragments cut the growth 7 to 600 times, and the precursor's own deposition thousands of times.", "rates": "Harmonic transition-state theory, on the adsorbates' own modes less a saddle's lowest, with those under 50 cm⁻¹ raised to that, and ideal gases with their full entropy. There's no tunnelling, and equivalent paths count once. Diffusion and a molecule's landing in its adsorbed state are assumed to have no barrier. An atom joins or leaves a solid, with no barrier, as a bare adatom. On a flat face a lone one usually lies well above the solid, so the last ligand may leave more easily at a real step or island. A metal atom can also do so with one of the face's O, as at a kink, and in a further run with one halogen. Either can give etching, which may or may not be real. Where DFT's layers of a compound film's own elements, or of Al or Zn, gather into islands, atoms also pass straight between those and the solids, which can speed etching as well as growth, though a step's values are a lone adatom's. Other atoms first have to leave theirs.", "simulation": "Our own mean-field rate equations, with 15 sites a nm² and nothing fitted to measurements, ran from the clean face for up to 100 cycles. Residues can go on building up for thousands, so even a growth that isn't marked as still changing may later fall, or stop. By-products never return, one with a metal, Si or B but no C or H leaves no faster than its vapour pressure in that functional allows (where it isn't also a reactant, and the calculated solids and 100 Pa of O2 can make it up; RPBE's is often many powers of ten above the others', and can give false etching), and the face keeps its structure. In a cycle, residues stay on top and block the face, and a solid that their chemical potentials favour is only noted. The precursor was also run by itself, on the steps that all its cycles on this face share, and once more with its metal's carbides, nitrides, oxides and phosphides free to grow and one atomic layer of the film within reach. Any carbon of its own can also become graphite, with no barrier, in a third such run, and in no other. In those three its own O, and its N except on a nitride, are crowded as its other fragments are. No other solid has a surface of its own, so the model can miss the growth of an oxide that ends a real window. The cycles ended sooner only where they repeated exactly, or were very slow to integrate. Any others are marked as still changing if their deposit varied by over 5% plus 0.005 atoms a nm² in the last 30, unless they swing. A swing's mean can depend on the time steps. Bare foreign adatoms that are under 1e-20 a site name no solid, unless the face also holds islands of them, or bare carbon chains.", "crowding": "A fragment's binding weakens as in DFT's layers of it, or of one with the same two or more atoms other than H, and steeply beyond the densest, which a small cell can make too sharp for a large ligand. Any other, and NH3, is raised by the layer's spreading pressure times its van der Waals footprint, and if it's volatile by at most its binding. Any attraction in DFT's layers is left out, unless single atoms gather into islands. A gas with a calculated vapour pressure counts as volatile above 1e-4 Pa, a sharp switch that can itself start or stop the growth. Only this cycle's own layers lend their curves, so another cycle on this face may crowd the same fragment differently. A molecule that may lie on top of the layer takes almost no room, so one that evaporates slowly can pile up past a layer. A metal complex's saddle is raised as its reactants are, and any other by the mean of its two sides. There are no hydrogen bonds between unlike species, so NH3 and H2O are hindered too much. In 5678 of our rev-vdW-DF2 calculations of a fragment or a saddle in a layer of another, made after this rule was chosen, the mean rise was 0.52 eV, and 0.80 eV by this rule, whose mean error was 0.50 eV (77% of the rises' mean size). 40% of those layers were of O, CO, Cl or F, and 75% on pure metals. A full layer can jam, since a step's products need their whole size in it, which can give a false lack of growth. Growth can be very sensitive to those sizes: making one residue 7% smaller cut one cycle's a hundredfold, and giving fragments that differ only in H their own sizes, in place of one, moved some onsets by over 200 K, in several functionals alike. The model also assumes that H crowds only H, that bare metal atoms crowd only each other, that a co-reactant's own O, N, halogen, Si, B, Al or Zn species crowd only each other (but for O beside a halide or oxide precursor), and that all the rest crowd each other. In DFT's layers those groups do crowd each other. The assumption stands in for a real layer's defects and for reactions on top of it, so the groups' amounts can add up to more than a real face holds. One further run has a single group. Where a layer was calculated in two cells, and its lone fragment binds more strongly in the wider one than in the narrower, that gain is left out, as is any smaller repulsion."}, "checks_against_measurements": ["This model missed our pass mark against published processes (70% of each outcome right, and temperatures within 50 K, better than guessing their median and 75% in order). So did an earlier version, whose cases guided its changes. It ran at its own doses, on flat faces, and is fitted to no case, but wasn't built blind to any. Growth counted, self-limited or not, at any temperature that the paper tried, unless one foreign solid stayed favoured. The figures are rev-vdW-DF2's. Its new cases are too few for a pass. Of 6 processes that grew the metal, it grew it in 3, but all of those are just old cases with one more dose. In 6 that grew an oxide or a nitride, it grew no metal, but nothing else either. For 7 precursors, its temperatures of decomposition were a mean 219 K from the published ones (42% of the absolute temperature; +162 K with its sign), or 120 K (23%; +40 K) if their carbon can become graphite, against 85 K for guessing their median. Many of the published ones are only upper bounds, and one is disputed. On the old cases, which are no test of the changes, it grew the metal in 19 of the 24 that did (RPBE in 4, and rev-vdW-DF2 in 2 if every adsorbate crowds every other), and wrongly in 3 of the 11 that didn't. It was off by 78 K (16%; +58 K) in 18 lowest reported temperatures of growth, against 47 K for guessing, and by 267 K (50%; +255 K) in 8 of decomposition, or 126 K (24%; +37 K) with graphite, against 86 K. Temperatures outside 50 to 650 °C count as those ends, and without graphite 9 of the 15 precursors didn't decompose below 650 °C. Most of the processes that grew the metal burn the ligands of Ru, Rh or Ir, and none confirms the model's growth from a chloride, or of a silicide or an aluminide.", "Against the tabulated enthalpies of 26 whole reactions of 12 precursors (halides, carbonyls and RuO₄), for each molecule of precursor, the mean absolute error was 1.57 eV (47% of the mean size) in rev-vdW-DF2, 1.59 (47%) in r²SCAN+rVV10, 1.94 (57%) in optB88-vdW and 1.76 (52%) in RPBE. Every one was too far uphill in every method, so the methods' spread doesn't show this error. VASP repeated three of them in all but RPBE, and was a further 0.05 to 0.36 eV uphill (2% to 13% of the error). In rev-vdW-DF2, 93 differences between them of over 0.3 eV (5.1 on average) were 15% off, and 95% had the right sign. So rev-vdW-DF2 missed our pass mark (0.5 eV and 15%). For 3 that burn two precursors' ligands, the mean absolute error was 5.53 eV (8.9% of the mean size) in rev-vdW-DF2, 4.46 (7.1%) in r²SCAN+rVV10, 5.67 (9.1%) in optB88-vdW and 4.88 (7.8%) in RPBE. So rev-vdW-DF2 missed our pass mark (the same).", "Against 15 barriers of small molecules on Ru, Rh, Ir and NiAl, derived from measurements (three are those of functionals that match molecular beams, one of them RPBE), the mean absolute error was 0.41 eV (46% of the mean size) in rev-vdW-DF2, 0.50 (55%) in r²SCAN+rVV10, 0.35 (39%) in optB88-vdW and 0.16 (18%) in RPBE. On average rev-vdW-DF2 put the 7 from the gas 0.56 eV (77%) too low, the 5 splittings on the surface 0.29 eV (31%) too low and the 3 recombinations 0.28 eV (22%) too high. In rev-vdW-DF2, 29 differences between them of over 0.2 eV (0.87 on average) were 58% off, and 86% had the right sign. So rev-vdW-DF2 missed our pass mark (0.2 eV and 25%, with differences under 50% off and 85% right in sign). RPBE met it. Trends between faces are barely tested. No measured case had a halogen, a precursor or a large ligand, or was on Mo or a silicide.", "Against 9 binding energies of H, O and small molecules on Ru, Rh and Ir, derived from measurements, the mean absolute error was 0.33 eV (29% of the mean size) in rev-vdW-DF2, 0.49 (43%) in r²SCAN+rVV10, 0.33 (29%) in optB88-vdW and 0.29 (25%) in RPBE. In rev-vdW-DF2, all of them were too strong. RPBE's error is mostly that of NH₃ and two alkanes, which it binds too weakly or not at all. In rev-vdW-DF2, 7 differences between them of over 0.2 eV (0.61 on average) were 25% off, and 100% had the right sign. So rev-vdW-DF2 missed our pass mark (0.2 eV and 25%, with differences under 50% off and 85% right in sign). Trends between faces are barely tested. No measured case had a halogen, a precursor or a large ligand, or was on Mo or a compound."], "this_network": {"fragments": 76, "steps": {"with a saddle": 103, "with an estimated top": 1, "dropped, since a fragment of theirs falls apart by itself": 4}, "layers": 13}, "how_steps_are_given": "Each functional's list is the reaction energy and the barrier (electronic, in eV), and log10 of the rate constant per second at 200, 300 and 400 °C. All are for the bare face, and count from reactants that lie apart, so crowding changes them. A rate is the constant times each reactant's coverage, and a landing's is for one site at its dose's pressure. The bonds and the prefactor are rev-vdW-DF2's, and the prefactor goes with the electronic barrier at 300 °C. The lists of fastest steps rank only scissions, chosen transfers and desorption, and not additions or most other reverse steps, which may be faster.", "cycle": {"simulation": "rev-vdW-DF2's at 375 °C", "outcome": "self-limited growth, with solid C favoured", "its last cycle's balance for each Ir atom, to two figures, without traces but with side reactions, which an endless supply of gas can make huge": "IrCp(CO)2(g) + 6.3 H2(g) → Ir(s) + 0.065 CpH(g) + 0.38 C2H4(g) + 2 CO(g) + 4 CH4(g)", "route": "One closed route along that cycle's net flows, for one unit of Ir. Others run beside it, so its net reaction needn't be the balance. On balance this route takes up no CH3CH2I.", "net": {"reaction": "IrCp(CO)2(g) + 15/2 H2(g) → Ir(s) + 2 CO(g) + 5 CH4(g)", "electronic energy, and free energy at 200, 300 and 400 °C with each gas at 1 bar, in eV": {"rev-vdW-DF2": [-4.83, -3.31, -3.21, -3.08], "r²SCAN+rVV10": [-5.48, -3.96, -3.86, -3.73], "optB88-vdW": [-4.86, -3.34, -3.24, -3.11], "RPBE": [-5.26, -3.74, -3.64, -3.51]}, "agreement": "The functionals agree on the sign at 300 °C, where they differ by up to 0.65 eV, or 19% of its mean size.", "by_other_methods": {"about": "Enthalpy at 298 K, partly from measurement. The gases and the solid's free atoms are in each method, in Gaussians, with rev-vdW-DF2's vibrations. The atoms condense by their elements' measured enthalpies of sublimation (CRC Handbook, 2000), and a compound forms from its elements in rev-vdW-DF2. It has no spin–orbit coupling, whose lowering of a heavy atom would put deposition further downhill. No rate or simulation uses it. Against the tabulated enthalpies of 12 reductions of gaseous halides and oxides by H₂, the mean absolute error was 0.46 eV (20% of the mean size) in ωB97M-V, 0.55 (23%) in ωB97M(2) and 0.35 (15%) in CCSD(T). So ωB97M-V missed our pass mark (0.5 eV and 15%). On the 26 reactions by which the slabs' methods were checked, the mean absolute error was 0.72 eV (21% of the mean size) in ωB97M-V, 0.85 (25%) in ωB97M(2) and 0.32 (9.4%) in CCSD(T). On the 3 that burn ligands, the mean absolute error was 1.68 eV (2.7% of the mean size) in ωB97M-V, 1.68 (2.7%) in ωB97M(2) and 0.32 (2.1%) in CCSD(T) (on the 1 that gave a value). No scored case had Rh or Ir.", "enthalpy_at_25_°C_eV": {"CCSD(T)": -4.38, "ωB97M-V": -4.79, "ωB97M(2)": -3.95}}}, "doses": [{"dose": "IrCp(CO)2", "sum": "IrCp(CO)2(g) → Ir(s) + CCHCHCHC* + 2 CO(g) + H2(g)", "steps": [{"step": "IrCp(CO)2(g) → IrCp(CO)2*", "rev-vdW-DF2": [-3.55, 0.0, 3.7, 3.6, 3.6], "r²SCAN+rVV10": [-4.08, 0.0, 3.7, 3.6, 3.6], "optB88-vdW": [-3.45, 0.0, 3.7, 3.6, 3.6], "RPBE": [-1.36, 0.0, 3.7, 3.6, 3.6]}, {"step": "IrCp(CO)2* → IrCp(CO)* + CO*", "rev-vdW-DF2": [-0.35, 0.32, 9.5, 10.2, 10.7], "r²SCAN+rVV10": [-0.42, 0.3, 9.7, 10.4, 10.9], "optB88-vdW": [-0.41, 0.27, 10.1, 10.7, 11.1], "RPBE": [-0.88, 0.0, 13.0, 13.1, 13.1], "bonds_at_the_saddle": "Ir–C 2.41 Å", "log10_prefactor": 13.0}, {"step": "IrCp(CO)* → Ir(Cp)* + CO*", "rev-vdW-DF2": [-0.37, 0.06, 12.0, 12.1, 12.2], "r²SCAN+rVV10": [-0.42, 0.03, 12.3, 12.3, 12.4], "optB88-vdW": [-0.39, 0.05, 12.1, 12.2, 12.3], "RPBE": [-0.55, 0.04, 12.2, 12.3, 12.3], "bonds_at_the_saddle": "Ir–C 2.47 Å", "log10_prefactor": 12.6}, {"step": "Ir(Cp)* → Ir* + (Cp)*", "note": "Its top is the highest of several saddles.", "rev-vdW-DF2": [0.58, 1.16, -0.8, 1.2, 2.6], "r²SCAN+rVV10": [0.58, 1.19, -1.2, 0.9, 2.3], "optB88-vdW": [0.65, 1.24, -1.7, 0.4, 1.9], "RPBE": [1.27, 1.9, -8.7, -5.4, -3.0], "bonds_at_the_saddle": "Ir–C 2.44 Å", "log10_prefactor": 11.4}, {"step": "(Cp)* → cyclo[CCHCHCHCH]* + H*", "rev-vdW-DF2": [0.6, 1.15, 2.8, 4.7, 6.0], "r²SCAN+rVV10": [0.56, 1.15, 2.8, 4.7, 6.0], "optB88-vdW": [0.66, 1.21, 2.1, 4.1, 5.6], "RPBE": [0.68, 1.21, 2.2, 4.2, 5.6], "bonds_at_the_saddle": "C–H 1.57 Å", "log10_prefactor": 14.8}, {"step": "cyclo[CCHCHCHCH]* → CHCHCHCHC*", "rev-vdW-DF2": [-0.77, 0.88, 4.1, 5.6, 6.8], "r²SCAN+rVV10": [-0.87, 0.86, 4.3, 5.9, 7.0], "optB88-vdW": [-0.73, 0.92, 3.6, 5.3, 6.5], "RPBE": [-0.75, 0.9, 3.9, 5.5, 6.7], "bonds_at_the_saddle": "C–C 2.00 Å", "log10_prefactor": 13.4}, {"step": "CHCHCHCHC* → CCHCHCHC* + H*", "rev-vdW-DF2": [-0.17, 0.52, 9.1, 9.9, 10.5], "r²SCAN+rVV10": [-0.21, 0.49, 9.4, 10.2, 10.7], "optB88-vdW": [-0.2, 0.55, 8.8, 9.7, 10.3], "RPBE": [-0.25, 0.49, 9.4, 10.1, 10.7], "bonds_at_the_saddle": "C–H 1.32 Å", "log10_prefactor": 14.4}, {"step": "CO* → CO(g)", "times": "2", "rev-vdW-DF2": [2.18, 2.18, -6.5, -2.7, 0.0], "r²SCAN+rVV10": [2.43, 2.43, -9.2, -4.8, -1.8], "optB88-vdW": [2.13, 2.13, -6.0, -2.3, 0.4], "RPBE": [1.8, 1.8, -2.5, 0.7, 2.9], "log10_prefactor": 16.5}, {"step": "2 H* → H2*", "rev-vdW-DF2": [0.96, 1.01, 4.0, 6.0, 7.3], "r²SCAN+rVV10": [1.18, 1.19, 2.2, 4.4, 6.0], "optB88-vdW": [0.88, 0.95, 4.7, 6.5, 7.8], "RPBE": [0.77, 0.93, 4.9, 6.7, 7.9], "bonds_at_the_saddle": "H–H 0.76 Å", "log10_prefactor": 14.9}, {"step": "H2* → H2(g)", "rev-vdW-DF2": [0.05, 0.05, 11.1, 11.0, 11.0], "r²SCAN+rVV10": [0.06, 0.06, 11.0, 10.9, 10.9], "optB88-vdW": [0.06, 0.06, 11.0, 10.9, 10.9], "RPBE": [-0.02, 0.0, 11.8, 11.6, 11.5], "log10_prefactor": 11.4}, {"step": "Ir* → Ir(s)", "reaction_energy_eV": {"rev-vdW-DF2": -1.83, "r²SCAN+rVV10": -1.93, "optB88-vdW": -1.73, "RPBE": -1.72}}]}, {"dose": "H2", "sum": "CCHCHCHC* + 17/2 H2(g) → 5 CH4(g)", "steps": [{"step": "H2(g) → H2*", "times": "17/2", "rev-vdW-DF2": [-0.05, 0.0, 5.8, 5.7, 5.7], "r²SCAN+rVV10": [-0.06, 0.0, 5.8, 5.7, 5.7], "optB88-vdW": [-0.06, 0.0, 5.8, 5.7, 5.7], "RPBE": [0.02, 0.02, 5.8, 5.7, 5.7]}, {"step": "H2* → 2 H*", "times": "17/2", "rev-vdW-DF2": [-0.96, 0.06, 10.7, 10.8, 10.9], "r²SCAN+rVV10": [-1.18, 0.0, 11.3, 11.3, 11.3], "optB88-vdW": [-0.88, 0.07, 10.6, 10.7, 10.8], "RPBE": [-0.77, 0.16, 9.6, 9.9, 10.1], "bonds_at_the_saddle": "H–H 0.76 Å", "log10_prefactor": 11.3}, {"step": "CCHCHCHC* + H* → CHCHCHCHC*", "rev-vdW-DF2": [0.17, 0.69, 4.9, 6.2, 7.1], "r²SCAN+rVV10": [0.21, 0.7, 4.9, 6.1, 7.0], "optB88-vdW": [0.2, 0.75, 4.3, 5.7, 6.7], "RPBE": [0.25, 0.75, 4.3, 5.7, 6.7], "bonds_at_the_saddle": "C–H 1.32 Å", "log10_prefactor": 12.3}, {"step": "CHCHCHCHC* → CHCHCHC* + CH*", "rev-vdW-DF2": [-0.05, 1.13, 2.0, 4.0, 5.5], "r²SCAN+rVV10": [-0.13, 1.17, 1.5, 3.6, 5.1], "optB88-vdW": [0.01, 1.12, 2.1, 4.1, 5.5], "RPBE": [-0.06, 1.06, 2.8, 4.7, 6.0], "bonds_at_the_saddle": "C–C 1.88 Å", "log10_prefactor": 14.0}, {"step": "CHCHCHC* → CHCHC* + CH*", "rev-vdW-DF2": [-0.22, 0.89, 4.4, 6.0, 7.1], "r²SCAN+rVV10": [-0.3, 0.92, 4.0, 5.7, 6.8], "optB88-vdW": [-0.18, 0.94, 3.8, 5.5, 6.7], "RPBE": [-0.19, 0.93, 3.9, 5.6, 6.7], "bonds_at_the_saddle": "C–C 1.95 Å", "log10_prefactor": 13.7}, {"step": "CHCHC* → CHC* + CH*", "rev-vdW-DF2": [0.0, 1.27, 0.6, 2.9, 4.5], "r²SCAN+rVV10": [-0.08, 1.32, 0.2, 2.5, 4.1], "optB88-vdW": [0.05, 1.3, 0.4, 2.7, 4.3], "RPBE": [0.01, 1.29, 0.5, 2.8, 4.4], "bonds_at_the_saddle": "C–C 2.00 Å", "log10_prefactor": 14.1}, {"step": "CHC* + H* → C2H2*", "rev-vdW-DF2": [-0.56, 0.78, 5.0, 6.4, 7.4], "r²SCAN+rVV10": [-0.46, 0.82, 4.5, 6.0, 7.1], "optB88-vdW": [-0.61, 0.83, 4.4, 5.9, 7.0], "RPBE": [-0.61, 0.81, 4.7, 6.1, 7.1], "bonds_at_the_saddle": "C–H 1.48 Å", "log10_prefactor": 13.2}, {"step": "C2H2* → 2 CH*", "rev-vdW-DF2": [-0.63, 0.63, 6.7, 7.7, 8.5], "r²SCAN+rVV10": [-0.71, 0.61, 6.9, 7.9, 8.7], "optB88-vdW": [-0.56, 0.67, 6.2, 7.4, 8.2], "RPBE": [-0.58, 0.66, 6.4, 7.5, 8.3], "bonds_at_the_saddle": "C–C 2.33 Å", "log10_prefactor": 13.3}, {"step": "CH* + H* → CH2*", "times": "5", "rev-vdW-DF2": [0.74, 0.82, 3.5, 5.1, 6.3], "r²SCAN+rVV10": [0.85, 0.91, 2.5, 4.3, 5.6], "optB88-vdW": [0.67, 0.78, 3.9, 5.5, 6.5], "RPBE": [0.67, 0.77, 4.0, 5.5, 6.6], "bonds_at_the_saddle": "C–H 1.13 Å", "log10_prefactor": 12.3}, {"step": "CH2* + H* → CH3*", "times": "5", "rev-vdW-DF2": [0.09, 0.4, 8.4, 9.2, 9.7], "r²SCAN+rVV10": [0.17, 0.41, 8.4, 9.1, 9.7], "optB88-vdW": [0.0, 0.43, 8.1, 8.9, 9.5], "RPBE": [-0.06, 0.39, 8.6, 9.3, 9.8], "bonds_at_the_saddle": "C–H 1.51 Å", "log10_prefactor": 12.7}, {"step": "CH3* + H* → CH4*", "times": "5", "rev-vdW-DF2": [0.13, 0.71, 5.5, 6.8, 7.7], "r²SCAN+rVV10": [0.25, 0.75, 5.1, 6.5, 7.4], "optB88-vdW": [0.08, 0.77, 4.9, 6.3, 7.3], "RPBE": [-0.22, 0.69, 5.7, 7.0, 7.9], "bonds_at_the_saddle": "C–H 1.51 Å", "log10_prefactor": 13.0}, {"step": "CH4* → CH4(g)", "times": "5", "rev-vdW-DF2": [0.14, 0.14, 11.4, 11.5, 11.5], "r²SCAN+rVV10": [0.19, 0.19, 10.9, 11.0, 11.1], "optB88-vdW": [0.18, 0.18, 11.0, 11.1, 11.2], "RPBE": [-0.09, 0.0, 13.0, 13.1, 13.1], "log10_prefactor": 12.7}]}]}, "competing_reactions": {"fastest_steps_of_each_reactant_and_ligand": {"IrCp(CO)2*": [{"step": "IrCp(CO)2* → IrCp(CO)* + CO*", "values": "as above"}, {"step": "IrCp(CO)2* → Ir(CO)2* + (Cp)*", "rev-vdW-DF2": [-0.21, 0.41, 9.0, 9.7, 10.2], "r²SCAN+rVV10": [-0.23, 0.41, 9.0, 9.7, 10.2], "optB88-vdW": [-0.23, 0.43, 8.7, 9.5, 10.0], "RPBE": [-0.46, 0.43, 8.7, 9.5, 10.0], "bonds_at_the_saddle": "Ir–C 2.40 Å", "log10_prefactor": 13.3}, {"step": "IrCp(CO)2* → Ir(cyclo[CCHCHCHCH])(CO)2* + H*", "rev-vdW-DF2": [-0.34, 0.69, 7.1, 8.2, 9.0], "r²SCAN+rVV10": [-0.44, 0.62, 7.9, 8.9, 9.5], "optB88-vdW": [-0.29, 0.8, 5.9, 7.3, 8.2], "RPBE": [-0.31, 0.69, 7.2, 8.3, 9.0], "bonds_at_the_saddle": "C–H 1.44 Å", "log10_prefactor": 14.3}, {"step": "IrCp(CO)2* → IrCp(CO)2(g)", "rev-vdW-DF2": [3.55, 3.55, -18.5, -11.9, -7.3], "r²SCAN+rVV10": [4.08, 4.08, -24.1, -16.6, -11.3], "optB88-vdW": [3.45, 3.45, -17.4, -11.0, -6.6], "RPBE": [1.36, 1.36, 4.8, 7.3, 9.1], "log10_prefactor": 19.3}], "CH3CH2I*": [{"step": "CH3CH2I* → C2H5* + I*", "note": "In DFT further bonds parted beyond its top.", "rev-vdW-DF2": [-1.28, 0.21, 11.5, 11.7, 11.9], "r²SCAN+rVV10": [-1.45, 0.22, 11.3, 11.6, 11.8], "optB88-vdW": [-1.26, 0.23, 11.2, 11.5, 11.7], "RPBE": [-1.07, 0.28, 10.7, 11.1, 11.3], "bonds_at_the_saddle": "C–I 2.57 Å", "log10_prefactor": 13.5}, {"step": "CH3CH2I* → CH2CH2I* + H*", "note": "In DFT further bonds parted beyond its top.", "rev-vdW-DF2": [-0.15, 0.22, 11.4, 11.6, 11.8], "r²SCAN+rVV10": [-0.26, 0.23, 11.3, 11.6, 11.8], "optB88-vdW": [-0.14, 0.24, 11.2, 11.5, 11.7], "RPBE": [0.1, 0.29, 10.6, 11.0, 11.3], "bonds_at_the_saddle": "C–H 1.19 Å", "log10_prefactor": 13.5}, {"step": "CH3CH2I* → CH3CH2I(g)", "rev-vdW-DF2": [1.17, 1.17, 4.3, 6.4, 7.8], "r²SCAN+rVV10": [1.42, 1.42, 1.7, 4.2, 5.9], "optB88-vdW": [1.13, 1.13, 4.8, 6.7, 8.1], "RPBE": [0.15, 0.15, 13.0, 13.1, 13.1], "log10_prefactor": 16.7}], "H2*": [{"step": "H2* → H2(g)", "values": "as above"}, {"step": "H2* → 2 H*", "values": "as above"}], "(Cp)*": [{"step": "(Cp)* → cyclo[CCHCHCHCH]* + H*", "values": "as above"}, {"step": "(Cp)* → CHCHCHCHCH*", "rev-vdW-DF2": [0.11, 1.13, 1.6, 3.7, 5.1], "r²SCAN+rVV10": [0.09, 1.17, 1.3, 3.4, 4.8], "optB88-vdW": [0.15, 1.19, 1.0, 3.2, 4.7], "RPBE": [0.19, 1.21, 0.9, 3.0, 4.5], "bonds_at_the_saddle": "C–C 2.02 Å", "log10_prefactor": 13.6}], "CO*": [{"step": "CO* → CO(g)", "values": "as above"}, {"step": "CO* → C* + O*", "rev-vdW-DF2": [1.25, 3.12, -20.5, -14.8, -10.8], "r²SCAN+rVV10": [1.18, 3.24, -21.8, -15.9, -11.8], "optB88-vdW": [1.36, 3.23, -21.7, -15.8, -11.7], "RPBE": [1.66, 3.49, -24.5, -18.1, -13.6], "bonds_at_the_saddle": "C–O 1.82 Å", "log10_prefactor": 12.6}]}, "the_precursor_alone": {"about": "One dose and purge of the precursor on the clean face at 400 °C, in rev-vdW-DF2's simulation.", "gases_given_off_less_taken_up_per_nm2": {"CO(g)": 8.4, "IrCp(CO)2(g)": -4.2, "H2(g)": 3.7, "CpH(g)": 0.31}, "left_on_each_nm2": {"CCHCHCHC*": 3.9}, "one_of_its_routes": "IrCp(CO)2(g) → Ir(s) + CCHCHCHC* + 2 CO(g) + H2(g)", "steps": [{"step": "IrCp(CO)2(g) → IrCp(CO)2*", "values": "as above"}, {"step": "IrCp(CO)2* → IrCp(CO)* + CO*", "values": "as above"}, {"step": "IrCp(CO)* → Ir(Cp)* + CO*", "values": "as above"}, {"step": "Ir(Cp)* → Ir* + (Cp)*", "values": "as above"}, {"step": "(Cp)* → cyclo[CCHCHCHCH]* + H*", "values": "as above"}, {"step": "cyclo[CCHCHCHCH]* → CHCHCHCHC*", "values": "as above"}, {"step": "CHCHCHCHC* → CCHCHCHC* + H*", "values": "as above"}, {"step": "CO* → CO(g)", "times": "2", "values": "as above"}, {"step": "2 H* → H2*", "values": "as above"}, {"step": "H2* → H2(g)", "values": "as above"}, {"step": "Ir* → Ir(s)", "values": "as above"}]}, "by_thermodynamics": {"about": "Each reactant's most favourable overall reaction by itself or with the film, whatever its rate, among the calculated solids and this network's gases, by rev-vdW-DF2's free energy at 300 °C.", "IrCp(CO)2": {"reaction": "IrCp(CO)2(g) → Ir(s) + 19/4 C(s) + CO2(g) + 5/4 CH4(g)", "electronic energy, and free energy at 200, 300 and 400 °C with each gas at 1 bar, in eV": {"rev-vdW-DF2": [-3.67, -4.13, -4.22, -4.3], "r²SCAN+rVV10": [-3.79, -4.25, -4.34, -4.42], "optB88-vdW": [-3.68, -4.13, -4.22, -4.31], "RPBE": [-2.6, -3.05, -3.14, -3.23]}, "agreement": "The functionals agree on the sign at 300 °C, where they differ by up to 1.20 eV, or 30% of its mean size."}, "CH3CH2I": {"reaction": "CH3CH2I(g) → C(s) + CH4(g) + HI(g)", "electronic energy, and free energy at 200, 300 and 400 °C with each gas at 1 bar, in eV": {"rev-vdW-DF2": [-0.24, -0.93, -1.03, -1.14], "r²SCAN+rVV10": [-0.23, -0.91, -1.02, -1.12], "optB88-vdW": [-0.24, -0.92, -1.03, -1.14], "RPBE": [-0.18, -0.86, -0.97, -1.08]}, "agreement": "The functionals agree on the sign at 300 °C, where they differ by up to 0.06 eV, or 6% of its mean size."}, "H2": "none"}, "decomposition_in_the_gas": {"method": "Single points in Gaussian bases in our DFT code, on PBE0-D3(BJ) structures, for the single steps that a search with the learned potential OrbMol-v2 found likeliest. Saddles have transition-state theory's rates, and bonds that break without one a ceiling, from rejoining at every collision. The rates are for 10 Pa of the vapour in 100 Pa of N2, and are forward ones alone, so less is lost where the products rejoin. Surfaces, chains and routes of several steps aren't counted, and can be far faster. Against 5 measured rates of silanes' and aluminium alkyls' eliminations at high pressure, the rates were off by a mean factor of 18.1 in ωB97M-V, 19.8 in PBE0-D3(BJ) and 86.0 in r²SCAN-D4. As free-energy barriers, in ωB97M-V, 8 differences between them of over 0.2 eV (0.68 on average) were 29% off, and 100% had the right sign. So ωB97M-V missed our pass mark (tenfold, with differences under 50% off and 85% right in sign). No transition metal's rate was checked, nor the slowing at low pressure. These rates aren't in the simulation.", "IrCp(CO)2": {"fastest_at_400_°C": "IrCp(CO)2 → IrCp(CO) + CO", "doubts": ["Some of these results are doubtful; see the notes after them."], "log10 of a ceiling on the calculated channels' forward rate per second at 200, 300 and 400 °C": {"ωB97M-V": [-11.3, -6.1, -2.4], "PBE0-D3(BJ)": [-14.3, -8.5, -4.5], "r²SCAN-D4": [-14.4, -8.6, -4.6], "ωB97M(2)": [-14.0, -8.3, -4.4], "CCSD(T)": [-12.7, -7.2, -3.4]}, "notes_on_the_results": {"doubts": ["The fastest channel, IrCp(CO)2 → IrCp(CO) + CO, needs a change of spin, so its real rate may be lower by many powers of ten."]}}, "CH3CH2I": {"fastest_at_400_°C": "CH3CH2I → C2H5 + I", "log10 of a ceiling on the calculated channels' forward rate per second at 200, 300 and 400 °C": {"ωB97M-V": [-9.1, -5.1, -2.4], "PBE0-D3(BJ)": [-9.4, -5.3, -2.5], "r²SCAN-D4": [-8.0, -4.2, -1.5], "ωB97M(2)": [-10.2, -6.0, -3.1], "CCSD(T)": [-10.0, -5.8, -3.0]}}, "H2": {"fastest_at_400_°C": "H2 → 2 H", "log10 of a ceiling on the calculated channels' forward rate per second at 200, 300 and 400 °C": {"ωB97M-V": [-39.8, -31.6, -25.8], "PBE0-D3(BJ)": [-38.0, -30.1, -24.5], "r²SCAN-D4": [-39.4, -31.3, -25.6], "ωB97M(2)": [-39.8, -31.6, -25.8], "CCSD(T)": [-40.2, -31.9, -26.1]}}}}, "simulated_growth": {"about": "Simulated every 25 °C. Growth is the metal's atoms a nm² in the last cycle, and counts from 0.15. It's unlimited, as in chemical vapour deposition, if it's over 30 or if a dose of the precursor by itself still deposits over a quarter as much after 200 to 1,900 s of it, on the shared steps, which lack any traps or routes that this cycle's add. That deposit may then still be changing, by tenfold or more. What one reactant deposits otherwise is named at about that share, and etching is a net loss of the metal. Such rates assume an endless supply of gas. Self-limited growth needn't be saturated, since the cycle may clear the residues that stop a reactant by itself. A window is where growth is self-limited, the metal's share of the deposit is within 9 at.% of the film's, the precursor doesn't go on depositing with its residues, and no foreign solid is named. One is named only if it's favoured at the end of every dose (in unlimited growth, of the precursor's), among the elements and the incomplete set of compounds, nearly all binary, that were calculated. The face also has to hold over one atom a nm² of each of its foreign elements, even if only in whole ligands, so a solid may be favoured within a window too. Of several, the one that gains most for each of its atoms is named, though another may be more stable. Where the cycles swing, and no solid passes that test in all of them, one that passes it in over half of them is named. All four functionals put every checked deposition from a halide, a carbonyl or RuO4 too far uphill, by about half of its enthalpy's mean size, so a lack of growth, or etching, may be false even where they agree.", "doubt": "As the precursor lands, a ligand already lets go of much of its hold on the metal, so its binding includes that, and its first barriers aren't those of the whole molecule. Whether a search finds such a form is partly chance, and can make similar precursors' binding differ by over 2 eV. The precursor's carbon has no sink in the model's main runs, so any that stays shuts the face, and limits the growth by assumption. A lack of deposition by the precursor alone, or a window's upper end, is therefore no sign that it's stable. In the other limit, if its carbon can also become graphite with no barrier, which may be too easy, the precursor alone first goes on depositing at 450 °C in rev-vdW-DF2. Only bare C atoms and chains become graphite, so any other fragments can jam the face, and delay that by over 100 K. At 250 to 275 °C in r²SCAN+rVV10 the cycles don't settle, but swing, and their mean is given. Such swings need the model's uniform layer, and may not be real.", "rev-vdW-DF2": {"outcomes": {"50 °C": "no growth of Ir", "75 to 325 °C": "no growth of Ir, with solid C favoured", "350 to 650 °C": "self-limited growth, with solid C favoured"}, "°C": [100, 150, 200, 250, 300, 350, 400], "Ir in a cycle": [0.015, 0, 0, 0, 0, 0.79, 2.9], "Ir from the precursor alone, with no sink for its carbon": [0, 0.024, 0, 0, 0, 0, 0], "Ir from the precursor alone, if its residues can form solids, and its carbon graphite, with no barrier": [0, 0.024, 0, 0, 0, 0, 0], "still_changing_in_the_last_cycle": "125 °C", "earlier_cycles_that_did_grow_where_the_last_doesn't,_if_ten_or_more": {"150 °C": 13}, "C left in broken ligands by its first dose": [8.5, 6.3, 13, 19, 19, 19, 19], "at_325_°C_where_the_cycles_give_no_growth": {"left_on_each_nm2": {"CCHCHC*": 4.3, "I*": 3.6}, "most_limiting_step": "CH3* + H* → CH4*, in the dose and purge of H2. Its barrier on the bare face is 0.71 eV. Made ten times faster both ways, it raises the growth a few cycles later from 0.0075 to 3.4, the most of 30 tried that pile up no residue. Over the last 20 of 200 more cycles the mean growth is 3.4 with that haste, and 0.0075 without."}}, "r²SCAN+rVV10": {"outcomes": {"50 to 150 °C": "no growth of Ir", "175 to 275 °C": "no growth of Ir, with solid C favoured", "300 to 650 °C": "self-limited growth"}, "°C": [100, 150, 200, 250, 300, 350, 400], "Ir in a cycle": [0, 0.043, 0, 0.0097, 2.3, 4.5, 4.2], "Ir from the precursor alone, with no sink for its carbon": [0, 0.024, 0, 0, 0, 0, 0], "Ir from the precursor alone, if its residues can form solids, and its carbon graphite, with no barrier": [0, 0.024, 0, 0, 0, 0, 0], "still_changing_in_the_last_cycle": "150 °C", "earlier_cycles_that_did_grow_where_the_last_doesn't,_if_ten_or_more": {"150 °C": 39, "175 °C": 11}, "where_the_layer_swings_from_cycle_to_cycle_so_that_the_last_ones'_mean_is_given": "250 to 275 °C", "C left in broken ligands by its first dose": [5.2, 5.3, 6.8, 19, 19, 19, 19], "at_275_°C_where_the_cycles_give_no_growth": {"left_on_each_nm2": {"CCHCHC*": 4.1, "I*": 2.7, "CHCHC*": 0.13, "CCHCHCHC*": 0.13}}}, "optB88-vdW": {"outcomes": {"50 to 100 °C": "no growth of Ir", "125 to 350 °C": "no growth of Ir, with solid C favoured", "375 to 625 °C": "self-limited growth, with solid C favoured", "650 °C": "self-limited growth"}, "°C": [100, 150, 200, 250, 300, 350, 400], "Ir in a cycle": [0, 0.031, 0, 0.0063, 0, 0.017, 3.4], "Ir from the precursor alone, with no sink for its carbon": [0, 0.019, 0, 0, 0, 0, 0], "Ir from the precursor alone, if its residues can form solids, and its carbon graphite, with no barrier": [0, 0.019, 0, 0, 0, 0, 0], "still_changing_in_the_last_cycle": "150 °C", "earlier_cycles_that_did_grow_where_the_last_doesn't,_if_ten_or_more": {"175 °C": 16, "350 °C": 10}, "C left in broken ligands by its first dose": [2.9, 2.2, 2.5, 17, 19, 19, 19], "at_350_°C_where_the_cycles_give_no_growth": {"left_on_each_nm2": {"CCHCHC*": 4.3, "I*": 3.1}, "most_limiting_step": "CH3* + H* → CH4*, in the dose and purge of H2. Its barrier on the bare face is 0.77 eV. Made ten times faster both ways, it raises the growth a few cycles later from 0.017 to 3.7, the most of 31 tried that pile up no residue. Over the last 20 of 200 more cycles the mean growth is 3.7 with that haste, and 0.017 without."}}, "RPBE": {"outcomes": {"50 to 325 °C": "no growth of Ir, with solid C favoured", "350 to 525 °C": "self-limited growth, with solid C favoured", "550 to 650 °C": "self-limited growth"}, "°C": [100, 150, 200, 250, 300, 350, 400], "Ir in a cycle": [0, 0, 0, 0.013, 0, 0.17, 1.3], "Ir from the precursor alone, with no sink for its carbon": [0, 0, 0, 0, 0.0099, 0.014, 0], "Ir from the precursor alone, if its residues can form solids, and its carbon graphite, with no barrier": [0, 0, 0, 0, 0.01, 0.017, 2.1], "still_changing_in_the_last_cycle": "275 °C", "earlier_cycles_that_did_grow_where_the_last_doesn't,_if_ten_or_more": {"300 °C": 12}, "C left in broken ligands by its first dose": [0, 0, 0, 0.023, 0.49, 5.5, 13], "at_325_°C_where_the_cycles_give_no_growth": {"left_on_each_nm2": {"CCHCHC*": 4.3}, "most_limiting_step": "CHCHC* → CHC* + CH*, in the dose and purge of H2. Its barrier on the bare face is 1.29 eV. Made ten times faster both ways, it raises the growth a few cycles later from 0.021 to 0.11, the most of 23 tried that pile up no residue. Over the last 20 of 200 more cycles the mean growth is 0.1 with that haste, and 0.021 without."}}, "rev-vdW-DF2, if every adsorbate crowds every other": {"50 to 75 °C": "no growth of Ir", "100 to 375 °C": "no growth of Ir, with solid C favoured", "400 to 650 °C": "self-limited growth, with solid C favoured"}, "rev-vdW-DF2, if a metal atom can join or leave the film with one halogen, as at a kink": {"50 °C": "no growth of Ir", "75 to 325 °C": "no growth of Ir, with solid C favoured", "350 to 650 °C": "self-limited growth, with solid C favoured"}}, "one_simulated_cycle": {"about": "Cycle 79 of rev-vdW-DF2's simulation at 375 °C, on each nm². Only the largest amounts are given.", "doses": [{"dose": "IrCp(CO)2", "gases_given_off_less_taken_up": {"CO(g)": 3.6, "IrCp(CO)2(g)": -1.8, "H2(g)": 1.1, "CpH(g)": 0.12, "C2H2(g)": 0.0081}, "left_after_its_purge": {"I*": 2.9, "CCHCHC*": 2.4, "CCHCHCHC*": 1.7}}, {"dose": "CH3CH2I", "gases_given_off_less_taken_up": {"CH3CH2I(g)": -0.068, "C2H4(g)": 0.065, "H2(g)": 0.038}, "left_after_its_purge": {"I*": 2.9, "CCHCHC*": 2.4, "CCHCHCHC*": 1.7}}, {"dose": "H2", "gases_given_off_less_taken_up": {"H2(g)": -13, "CH4(g)": 7.2, "C2H4(g)": 0.62, "HI(g)": 0.068, "C2H2(g)": 0.014}, "left_after_its_purge": {"I*": 2.9, "C*": 2.1, "CCHCHC*": 1.9}}]}, "simulated_window_up_to_400_°C": {"rev-vdW-DF2": "none", "r²SCAN+rVV10": "300 to 400 °C", "optB88-vdW": "none", "RPBE": "none", "agreement": "The functionals disagree on whether there is one.", "rev-vdW-DF2, if every adsorbate crowds every other": "none", "rev-vdW-DF2, if a metal atom can join or leave the film with one halogen, as at a kink": "none", "what the precursor's own deposition leaves of each window if its carbon can also become graphite with no barrier": {"r²SCAN+rVV10": "300 to 400 °C"}, "self-limited growth, without the window's other conditions": {"rev-vdW-DF2": "350 to 400 °C", "r²SCAN+rVV10": "300 to 400 °C", "optB88-vdW": "375 to 400 °C", "RPBE": "350 to 400 °C"}}}